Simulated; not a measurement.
{"formula": "Bi4SiTe7", "space_group": "P-3m1", "property": "surface energy and band edges", "of": {"face": "(0 0 0 1)", "terminations": ["Te, with Bi at 1.75 Å and Te at 3.85 Å beneath it as cut", "Te, with Bi at 1.74 Å and Te at 3.81 Å beneath it as cut"]}, "method": {"name": "r²SCAN+rVV10 on a slab, with HSE06 for the band edges that are marked so", "program": "dft", "known_error": "In our tests on ten faces, ionisation energies were on average 0.4 eV off in HSE06 and 0.8 in r²SCAN, and up to 1.1 and 1.7 too low (MgO), and seven faces' affinities 0.3 and 0.4 eV off on average, and up to 0.9 and 1.2; the surface energy is untested."}, "notes": ["Layers, chains or molecules can stay where the learned potential left them, with forces under the limit, so the outer atoms' moves are unsure.", "The cut breaks no bond between nearest neighbours.", "The slab's two sides differ, so its energy and stress are their means, and any pair of numbers is in the order of the terminations.", "The slab is bare and stoichiometric. A learned potential (PET-OMat) chose its cut and starting positions, from which r²SCAN+rVV10 relaxed it, with its middle held. A reconstruction may have been missed.", "The remaining notes are on the crystal's structure and ground state.", "Without spin–orbit coupling, the gap in r²SCAN+rVV10 of a compound of Pb, Bi or Po can be far wider than the real one, as it is in PbTe and Bi₂Te₃.", "With spin–orbit coupling a gap in r²SCAN+rVV10 is usually too narrow, so it needn't be nearer the real one than the gap without."], "caution": "Some of these results are doubtful; see the notes after them.", "structure": {"cell": {"a": 4.336, "c": 24.426}, "sites": [["Bi", "2d", "1/3", "2/3", 0.1502], ["Bi", "2d", "1/3", "2/3", 0.4154], ["Si", "1a", 0, 0, 0], ["Te", "1b", 0, 0, 0.5], ["Te", "2c", 0, 0, 0.2217], ["Te", "2d", "1/3", "2/3", 0.6559], ["Te", "2d", "1/3", "2/3", 0.936]], "relaxed_in": "r²SCAN+rVV10", "starting_structure": "a calculated one from the Alexandria database", "slab": {"atoms": 24, "thickness_A": 48.9, "surface_cell": {"a": 4.34, "b": 4.34, "gamma": 120.0}}}, "values": {"mean_surface_energy_J_per_m2": 0.16, "cleavage_energy_meV_per_A2": 19.7, "ionisation_energy_eV": [5.02, 5.05], "electron_affinity_eV": [4.26, 4.3], "ionisation_energy_hse06_eV": [5.12, 5.15], "electron_affinity_hse06_eV": [4.2, 4.24], "mean_tensile_surface_stress_averaged_over_directions_N_per_m": 0.2, "outer_atoms_move_out_from_slab_middle_A": [{"Te": 0.0}, {"Te": 0.01}]}, "ground_state": {"method": "r²SCAN+rVV10", "program": "dft", "energy_above_hull_meV_per_atom": 76, "magnetic_order": "none"}, "notes_on_the_results": {"notes": ["The values leave out spin–orbit coupling, which takes the crystal's gap from 0.75 to 0.00 eV, and can move both band edges. If it inverts the bands, the real face may have states that cross the gap.", "The remaining notes are on the crystal's structure and ground state.", "Spin–orbit coupling takes the ground state's density of states at the Fermi level from 0.00 to 0.02 per eV per atom."]}, "run_times": {"this_property": ["The learned potential PET-OMat, first guess at the structure, which DFT may not use (12 atoms): 9 s on 4 vCPUs (AMD EPYC).", "The learned potential PET-OMat, screening and relaxations of candidate slabs (at most 128 atoms, 14 faces): 9.0 min on 16 vCPUs (AMD EPYC).", "r²SCAN+rVV10 single point, 2 runs (24 atoms, 49 k-points, cell with vacuum): 17 to 18 s each on 16 vCPUs (AMD EPYC).", "r²SCAN+rVV10 single point, 3 runs (12 atoms): from 11 s (98 k-points) to 16 s (49 k-points, cell with vacuum) on 4 vCPUs (AMD EPYC), summing to 38 s.", "r²SCAN+rVV10 relaxation in a fixed cell, 2 runs (36 k-points, cell with vacuum, 4 steps): 9 s (12 atoms) and 24 s (24 atoms) on 16 vCPUs (AMD EPYC).", "r²SCAN+rVV10 single point with band energies (24 atoms, 49 k-points, bands at 16 k-points, cell with vacuum): 37 s on 16 vCPUs (AMD EPYC).", "r²SCAN+rVV10 single point with band energies, 2 runs (12 atoms, bands at 1 k-point): 9 s (36 k-points) and 12 s (98 k-points) on 4 vCPUs (AMD EPYC).", "HSE06 single point with band energies (12 atoms, 36 k-points, bands at 4 k-points): 32 s on 16 vCPUs (AMD EPYC).", "HSE06 single point (12 atoms, 16 k-points, cell with vacuum): 23 s on 16 vCPUs (AMD EPYC).", "Together these used 3.2 vCPU-hours."]}}